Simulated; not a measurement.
{"formula": "InAlSb2", "space_group": "R3m", "property": "point defect", "of": {"defect": "Sb on Al's site"}, "method": {"name": "r²SCAN+rVV10 supercell at one k-point, searched from several starting structures in PBEsol, corrected for its size, and set against HSE06's band edges", "program": "VASP 6.6.1, with our DFT code for the band edges and the permittivity, and pydefect 0.10.1 for the correction", "known_error": "This sort of defect wasn't checked systematically, but donors' levels deeper than 0.1 eV were 0.4 eV from measured ones on average, and anion vacancies' 0.6 eV; formation energies were 0.5 eV off for Schottky and Frenkel pairs, nearly all in halides, and a like calculation of neutral oxygen vacancies was 0.8 eV off."}, "notes": ["Charges from +2 to −4 were calculated, in a supercell of 48 atoms whose images lie 11.9 Å apart. There, at one mean-value k-point, away from Γ, VASP relaxed 28 defect structures with PBEsol, and then, with r²SCAN+rVV10, the best at each charge that the defect held. A relaxation stops, often at its first step in the second functional, once it is predicted to gain under 4 meV more in the first or 8 meV in the second, and that gain is counted. One that runs out of steps may have up to 50 meV left. The size correction (after Kumagai and Oba) uses a static permittivity of 13.6 to 13.7 by axis.", "The remaining notes are on the crystal's structure and ground state.", "Without spin–orbit coupling, a narrow gap in r²SCAN+rVV10 of a compound of Sb, Te, Hg or Tl can be too wide as well as too narrow.", "With spin–orbit coupling a gap in r²SCAN+rVV10 is usually too narrow, so it needn't be nearer the real one than the gap without."], "caution": "Some of these results are doubtful; see the notes after them.", "values": {"host_band_gap_eV": 1.16, "stable_charges": [2, 1, 0], "transition_levels": [{"charges": "+2/+1", "above_valence_band_eV": 0.12, "below_conduction_band_eV": 1.04}, {"charges": "+1/0", "above_valence_band_eV": 0.5, "below_conduction_band_eV": 0.66}], "formation_energy_with_fermi_level_at_valence_band_top_eV": {"+2": 0.81, "+1": 0.93, "0": 1.43, "-1": 2.7, "-2": 3.89, "-3": 5.39, "-4": 6.86}, "formation_energy_with_fermi_level_in_mid_gap_eV": 1.43, "growth_for_these_energies": {"favours_the_defect": "most", "chemical_potentials_from_elements_at_0_K_eV": {"Sb": 0.0, "Al": -0.47}, "in_equilibrium_with": ["the phases into which the crystal would decompose, in its place", "elemental Sb", "solid AlSb from the Materials Project"]}, "opposite_growth": {"chemical_potentials_from_elements_at_0_K_eV": {"Sb": -0.4, "Al": -0.07}, "in_equilibrium_with": ["the phases into which the crystal would decompose, in its place", "elemental In", "solid AlSb from the Materials Project", "solid InSb from the Materials Project"], "adds_to_formation_energy_eV": 0.8}, "unpaired_electrons": {"+2": 0, "+1": 1, "0": 0}, "capture_of_a_carrier": {"charge_before": 1, "captures": "electron", "zero_phonon_line_eV": 0.66, "relaxation_energy_eV": 0.14, "mean_phonon_energy_meV": 21, "huang_rhys_factor": 6.5, "classical_barrier_to_nonradiative_capture_eV": 0.51, "emission_peak_if_radiative_eV": 0.53, "emission_width_at_300_K_eV": 0.2}}, "structure": {"cell": {"a": 4.48, "c": 21.959}, "sites": [["In", "3a", 0, 0, 0], ["Al", "3a", 0, 0, 0.4989], ["Sb", "3a", 0, 0, 0.1285], ["Sb", "3a", 0, 0, 0.6199]], "relaxed_in": "r²SCAN+rVV10", "starting_structure": "a calculated one from the Alexandria database"}, "ground_state": {"method": "r²SCAN+rVV10", "program": "our DFT code", "energy_above_hull_meV_per_atom": 15, "magnetic_order": "none"}, "notes_on_the_results": {"notes": ["Aligned by the mean electrostatic potential, HSE06's valence-band top lies 0.16 eV below r²SCAN+rVV10's, and its conduction-band bottom 0.07 eV above r²SCAN+rVV10's, whose gap is 0.93 eV with the supercell's settings. These values leave out spin–orbit coupling, which narrows the ground state's gap by 0.22 eV. Unless it is said below, a deep level stays put while those edges move, so its depth changes by that edge's shift.", "No negative state was found to be stable in the gap (though the crossing (0/−1) lies only 0.11 eV inside the conduction band).", "At a charge of +2, it has 4 Sb at 2.82 to 2.89 Å, where Al had 4 Sb at 2.66 to 2.71 Å. At a charge of +1, with one unpaired electron and 63% of the atoms' spin on three Sb, it has 4 Sb at 2.85 to 2.98 Å, where Al had 4 Sb at 2.66 to 2.71 Å. At a charge of 0, it has 4 Sb at 2.87 to 3.06 Å, where Al had 4 Sb at 2.66 to 2.71 Å.", "At a charge of −2 it or the atoms near it can rearrange, but the best such structure that was found misses being stable by 0.14 eV where it comes nearest: it has 1 Al at 2.88 Å and 3 Sb at 2.91 to 3.05 Å, where Al had 4 Sb at 2.66 to 2.71 Å (of which 1 Sb is now 3.59 Å away), and lies 1.2 Å off the site, and one Sb atom has moved 1.2 Å away from the defect's site.", "These energies put the crystal 14 meV per atom above its competing phases of other formulas, which is within the functional's error, so it is taken as level with them, which narrows the chemical potentials' range or fixes them.", "At a charge of +1 the defect can capture an electron from the conduction-band bottom, which frees 0.66 eV. The atoms then move, by 3.6 amu^½ Å in mass-weighted distance, and give 0.14 eV to phonons, so the emission peaks at 0.53 eV. By the forces that set off that motion, the phonons' mean energy is 21 meV, and so the Huang–Rhys factor is 6.5. That makes the band 0.13 eV wide at half its height in the cold, and 0.20 eV at 300 K. The two states' parabolas cross 0.51 eV up, which is the classical barrier to capture without light. Any error in HSE06's gap passes into these energies. Stiff modes rule the phonons' mean energy, so the Huang–Rhys factor is a lower bound. In our tests in GaN, this method's emission peaks were 0.15 to 0.9 eV too low.", "That near the valence-band top, and at so high a charge, (+2/+1) may not lie in the gap at all, given the error of the correction for the cell's size.", "The level (+2/+1) lies inside r²SCAN's own valence band, and would leave the gap if it moved with that edge to HSE06's. Only the nearest neighbours are listed, so longer bonds may be left out.", "The remaining notes are on the crystal's structure and ground state.", "The crystal lies 15 meV per atom above another structure of this formula, one from Alexandria in space group I-42d."]}, "run_times": {"this_property": ["Our DFT code, r²SCAN single point, 2 runs (4 atoms): 4 s (108 k-points) and 7 s (338 k-points) on 4 vCPUs (AMD EPYC).", "Our DFT code, r²SCAN single point with band energies, 3 runs (4 atoms, 196 k-points): from 6 s (bands at 3 k-points) to 10 s (bands at 98 k-points) on 4 vCPUs (AMD EPYC), summing to 25 s.", "Our DFT code, HSE06 single point (4 atoms, 108 k-points): 15 s on 16 vCPUs (AMD EPYC).", "Our DFT code, r²SCAN DFPT Γ-point phonons, permittivity and Born charges with their ground state (4 atoms, 196 k-points, 9×9×9 k-mesh for the density and further k-points of its own for the field's response): 57 s on 16 vCPUs (AMD EPYC).", "pydefect, finite-size charge corrections, 31 runs: 2 s each on 4 vCPUs (Intel Xeon), summing to 62 s.", "Its runs, timed or not, include those on the perfect crystal, and any on an element, but not those behind its hull of competing phases."]}}